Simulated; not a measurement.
{"formula": "ZrCo2Si2", "space_group": "I4/mmm", "property": "optical response and colour of a metal", "method": {"name": "r²SCAN", "program": "dft", "known_error": "In our tests on 21 metals, its reflectance near 633 nm missed the measured one by 4 percentage points in the median, but by 19 to 28 in copper, TiN and AuAl₂, and in an earlier test by 38 in VN."}, "notes": ["The spectrum is that of independent particles, without local fields or spin–orbit coupling. The free electrons' damping isn't calculated, but taken as 0.1 eV. The transitions between bands are smeared by 0.1 eV, and their lifetimes, which would smooth peaks and dips, are left out.", "A reflectance is a flat surface's at normal incidence, and the colour is that of its mirror reflection in daylight. They and ε are means over polarisations. The film is free-standing and has that mean ε, and the sunlight is AM1.5G. The sphere is far smaller than the wavelength, and a value for a range is a mean over photon energy.", "The lowest plasmon is taken as the first energy at which ε₁ rises through zero with an ε₂ under 2, or under 5 if that zero is sharp. The strongest peak of energy loss can lie far higher. Over 8 eV ε₁ often grazes zero, so the plasmon can be many eV wide, and another zero could have counted. Its energy hasn't been tested against measurement."], "values": {"unscreened_plasma_energy_of_free_electrons_eV": 4.44, "least_unscreened_plasma_energy_over_polarisations_eV": 3.73, "polarisation_of_plasmon_and_onset": "along c", "lowest_plasmon_eV": 19.61, "interband_onset_eV": null, "reflectance_percent": {"450 nm": 42, "550 nm": 45, "633 nm": 48, "650 nm": 49}, "permittivity_at_633_nm": {"ε1": 0.49, "ε2": 17}, "interband_ε2": {"0.5 eV": 40, "0.75 eV": 34, "1 eV": 26, "1.25 eV": 21, "1.5 eV": 17, "2 eV": 16, "3 eV": 11, "5 eV": 8.7}, "colour_CIELAB": {"L*": 73, "a*": 1, "b*": 3, "C*": 4}, "sunlight_absorbed_by_an_opaque_piece_percent": 46, "daylight_through_a_10_nm_film_percent": 31, "width_of_hyperbolic_range_eV": 0.0, "absorption_of_a_small_sphere_in_water_um2_per_um3": {"400 to 700 nm": 16, "700 to 1350 nm": 6.6}, "mean_interband_ε2_from_800_to_2500_nm": 27}, "structure": {"cell": {"a": 3.72, "c": 9.598}, "sites": [["Zr", "2a", 0, 0, 0], ["Co", "4d", 0, 0.5, 0.25], ["Si", "4e", 0, 0, 0.3772]], "relaxed_in": "r²SCAN", "starting_structure": "a calculated one from the Materials Project"}, "ground_state": {"method": "r²SCAN", "program": "dft", "energy_above_hull_meV_per_atom": 0, "magnetic_order": "none"}, "notes_on_the_results": {"notes": ["The free electrons' plasma energy is 4.44 eV (3.7 across c and 5.6 along c). The plasmon is given for light polarised along c, where the crystal conducts best. That polarisation's ε₁ first rises through zero at 1.87 eV, but with an ε₂ of 7.2 that is too damped to count as a plasmon. The lowest zero that is sharp, or has little loss, is the plasmon at 19.61 eV.", "Up to 8 eV, the mean ε₂ of the transitions between bands has a local peak of 12 at 5.8 eV. For light polarised along c, the ε₂ of the transitions between bands is already over 1 at 0.3 eV, the lowest energy that is looked at, so no onset is given. A clear window, in which it stays under 1 just above the plasmon, is looked for only where the plasmon lies under 5 eV.", "At 633 nm, by axis, ε is −0.11 + 22i across c and 1.7 + 7.4i along c. Depending on the polarisation, it reflects 55% across c and 33% along c, a contrast of 22 points.", "The absorption of a small sphere of it in water has no strong, clear peak between 0.5 and 5 eV, but rises to 45 μm² per μm³ by 5 eV. The sphere's plasmon needs ε₁ near −3.5 and a small ε₂.", "From 0.79 eV to 1.86 eV, ε₁ is negative for one polarisation and positive for another, and that is the widest of several such stretches. But to count as hyperbolic it has to be larger in size than ε₂ in both, and no such range is 0.05 eV wide. Within that stretch it comes nearest at 1.64 eV, where ε is 7.5 + 22i across c and −5.8 + 7.4i along c."]}, "run_times": {"this_property": ["r²SCAN single point with independent-particle optics (5 atoms, 864 k-points, 37 empty bands): 87 s on 4 vCPUs (AMD EPYC)."]}}